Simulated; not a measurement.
{"formula": "YMg5Rh6", "space_group": "Cmmm", "property": "electric field gradients and quadrupole couplings", "method": {"name": "r²SCAN", "program": "dft", "known_error": "In our tests on 74 crystals, 83 quadrupole couplings of various elements lay typically 10% from the measured ones, and within 25% four times in five, though small ones can be far off."}, "notes": ["The gradients are for atoms at rest. Vzz is the tensor's principal value of largest size. A coupling is the size of eQVzz/h, for the isotope's tabulated quadrupole moment Q (Stone, IAEA, INDC(NDS)-0833, 2021). A site's number counts its element's sites in the structure's order."], "caution": "Some of these results are doubtful; see the notes after them.", "values": {"sites": {"Y": {"Vzz_1e21_V_per_m2": 0.4, "asymmetry": 0.13}, "Mg1": {"Vzz_1e21_V_per_m2": 0.18, "asymmetry": 0.38, "Vzz_axis": "along c", "isotope": "25Mg", "quadrupole_coupling_size_MHz": 0.888, "highest_NQR_line_MHz": 0.259}, "Mg2": {"Vzz_1e21_V_per_m2": 0.07, "asymmetry": 0.54, "Vzz_axis": "along a", "isotope": "25Mg", "quadrupole_coupling_size_MHz": 0.356, "highest_NQR_line_MHz": 0.101}, "Mg3": {"Vzz_1e21_V_per_m2": 0.06, "asymmetry": 0.24, "Vzz_axis": "along b", "isotope": "25Mg", "quadrupole_coupling_size_MHz": 0.301, "highest_NQR_line_MHz": 0.089}, "Rh1": {"Vzz_1e21_V_per_m2": -3.75, "asymmetry": 0.7}, "Rh2": {"Vzz_1e21_V_per_m2": 3.27, "asymmetry": 0.16}}}, "structure": {"cell": {"a": 4.447, "b": 13.326, "c": 6.322}, "sites": [["Y", "2a", 0, 0, 0], ["Mg", "2d", 0, 0, 0.5], ["Mg", "4i", 0, 0.3294, 0], ["Mg", "4j", 0, 0.3334, 0.5], ["Rh", "4l", 0, 0.5, 0.2623], ["Rh", "8n", 0, 0.1698, 0.2569]], "relaxed_in": "r²SCAN", "starting_structure": "a calculated one from the Alexandria database"}, "ground_state": {"method": "r²SCAN", "program": "dft", "energy_above_hull_meV_per_atom": 1, "magnetic_order": "none"}, "notes_on_the_results": {"notes": ["At Mg1, a coarser mesh of k-points changes the gradient by 6%.", "At Mg3, a coarser mesh of k-points changes the gradient by 22%.", "At Y, Rh1 and Rh2, a coarser mesh of k-points may change the gradient by up to a quarter, or by 0.04 × 10²¹ V/m² where it is small."]}, "run_times": {"this_property": ["r²SCAN single point with electric field gradients (12 atoms, 1,050 k-points): 19 s on 16 vCPUs (AMD EPYC).", "r²SCAN single point with electric field gradients (12 atoms, 480 k-points): 30 s on 4 vCPUs (AMD EPYC).", "Together these used 7.1 vCPU-minutes."]}}